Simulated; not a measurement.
{"formula": "Zr5ZnSn3", "space_group": "P6_3/mcm", "property": "pair of antisites", "of": {"defect": "Sn and Zn on each other's sites", "charge": 0}, "method": {"name": "r²SCAN supercell, relaxed in a fixed cell", "program": "dft", "known_error": "It wasn't checked against measurement; in our tests larger cells changed it by up to 0.52 eV, and may change it by more where the two atoms aren't neighbours or leave their sites."}, "notes": ["Two nearby atoms of unlike elements, from among Sn, Zn and Zr, were exchanged in a supercell of 54 atoms that repeats every 10.5 Å, and all atoms were relaxed in the fixed cell.", "An element's sites are numbered in the order in which the structure lists them.", "The values leave out spin–orbit coupling."], "structure": {"cell": {"a": 8.674, "c": 5.889}, "sites": [["Zr", "4d", "1/3", "2/3", 0], ["Zr", "6g", 0.2663, 0, 0.25], ["Zn", "2b", 0, 0, 0], ["Sn", "6g", 0.6148, 0, 0.25]], "relaxed_in": "r²SCAN", "starting_structure": "a calculated one from the Materials Project"}, "values": {"energy_to_exchange_two_nearby_atoms_eV": 1.23}, "ground_state": {"method": "r²SCAN", "program": "dft", "energy_above_hull_meV_per_atom": 0, "magnetic_order": "none"}, "notes_on_the_results": {"notes": ["The cheapest pair is Sn–Zn (3.65 Å), whose exchange takes 1.23 eV.", "The mean distance to the atoms that were nearest to each site goes from 3.05 to 3.02 Å with Zn on Sn's site (9 Zr, which end at 2.93 to 3.14 Å) and from 2.79 to 2.85 Å with Sn on Zn's site (6 Zr and 2 Zn, which end at 2.82 to 2.97 Å).", "A learned potential (PET-OMat) gave DFT its first guess, and found no other low minimum by pushing the atoms around this pair, leaving aside any in which it goes back. Further pairs were relaxed only with that potential, which puts Zn–Zr2 (2.74 Å), Sn–Zr1 (3.07 Å), Sn–Zr2 (2.96 Å) and 3 more higher, though it can misrank them."]}, "run_times": {"this_property": ["The learned potential PET-OMat, relaxations of a supercell with an antisite pair (54 atoms, 7 defect positions): 25 s on 16 vCPUs (AMD EPYC).", "r²SCAN relaxation in a fixed cell, 2 runs (54 atoms, 3×3×3 k-mesh, 4 steps): 63 s each on 16 vCPUs (AMD EPYC).", "r²SCAN single point, 4 runs: from 18 s (18 atoms, 384 k-points) to 3.0 min (54 atoms, 3×3×3 k-mesh, spin-polarised) on 16 vCPUs (AMD EPYC), summing to 8.2 min.", "r²SCAN single point (18 atoms, 81 k-points): 16 s on 4 vCPUs (AMD EPYC).", "Together these used 2.9 vCPU-hours.", "Its runs, timed or not, include those on the perfect crystal."]}}